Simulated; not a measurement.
{"formula": "ZrMn2Ga5", "space_group": "I4/mmm", "property": "relaxed structure and formation energy", "method": {"name": "r²SCAN", "program": "dft", "known_error": "On magnetic metals in our tests, it missed measured formation enthalpies by 0.08 eV per atom and volumes by 2% on average. Its competing phases and elements may have used any of our builds. Put on one zero, their energies agreed within 0.13 meV per atom in nine of ten, but about one magnetic run in fifty ended in another state."}, "notes": ["A learned potential took the relaxation's first steps, and DFT finished it. No distortion of lower symmetry was looked for, except any that an order of spins or orbitals brings, so the crystal may be unstable against one.", "The hull is built from a list of measured and predicted phases of these elements, in the same method. Most of those were relaxed by a learned potential and then loosely by DFT, which in a few left the potential's cell as it was.", "In our tests the cohesive energies of 22 transition metals missed by 0.4 eV per atom on average, and a compound carries its elements' errors in proportion.", "The states at the Fermi level are averaged over about 0.1 eV.", "A label such as Ga1 counts that element's sites, in the structure's order.", "The formation energy is relative to ω-Zr (lower in r²SCAN than its usual form), antiferromagnetic δ-Mn (lower in r²SCAN than its usual form) and α-Ga.", "Our list of phases has no other structure of this formula, so none was compared.", "r²SCAN can give a metal moments that are too large, or that the real one lacks, and can choose the wrong order."], "values": {"formation_energy_eV_per_atom": -0.373, "energy_above_hull_meV_per_atom": 5, "cohesive_energy_eV_per_atom": 3.67, "band_gap_eV": 0.0, "states_at_fermi_level_per_eV_per_atom": 0.31, "unenhanced_sommerfeld_coefficient_mJ_per_K2_per_mol_of_atoms": 0.73, "density_g_per_cm3": 7.38, "volume_Å3_per_atom": 15.47, "magnetic_order": "ferromagnetic", "kind_of_order_is_decided_in_this_method": true, "net_moment_μB_per_formula_unit": 6.14, "dimensions_of_bonding": 3, "is_polar": false, "nearest_neighbours_Å": {"Mn–Ga": 2.58, "Zr–Ga": 2.8}, "neighbours": {"Zr": "12 Ga (4 at 2.80 and 8 at 2.94 Å) [cuboctahedron]", "Mn": "8 Ga (4 at 2.58 and 4 at 2.75 Å) and 4 Mn at 2.81 Å [cuboctahedron]", "Ga1": "4 Zr at 2.80 Å and 8 Ga at 2.94 Å [cuboctahedron]", "Ga2": "4 Mn (2 at 2.58 and 2 at 2.75 Å), 6 Ga (4 at 2.80 and 2 at 2.94 Å) and 2 Zr at 2.94 Å [cuboctahedron]"}, "shortest_distances_of_other_pairs_Å": {"Zr–Mn": 3.81, "Zr–Zr": 3.96}, "lowest_mixture_of_other_formulas": [{"formula": "MnGa", "space_group": "P4/mmm", "share_of_atoms": 0.5, "formation_energy_eV_per_atom": -0.236, "structure_is_from": "the Materials Project"}, {"formula": "ZrGa3", "space_group": "I4/mmm", "share_of_atoms": 0.5, "formation_energy_eV_per_atom": -0.521, "structure_is_from": "the Materials Project"}], "energy_above_that_mixture_meV_per_atom": 5}, "structure": {"cell": {"a": 3.962, "c": 15.765}, "sites": [["Zr", "2a", 0, 0, 0], ["Mn", "4e", 0, 0, 0.2419], ["Ga", "2b", 0, 0, 0.5], ["Ga", "8g", 0, 0.5, 0.1375]], "relaxed_in": "r²SCAN", "before_relaxation": {"source": "a guess, made by putting other elements into a known structure and scaling its cell", "space_group": "I4/mmm", "cell": {"a": 3.959, "c": 15.812}, "sites": [["Zr", "2a", 0, 0, 0], ["Mn", "4e", 0, 0, 0.2432], ["Ga", "2b", 0, 0, 0.5], ["Ga", "8g", 0, 0.5, 0.1394]]}}, "run_times": {"relaxation_and_ground_state": ["The learned potential PET-OMat, first guess at the structure, which DFT may not use (8 atoms): 9 s on 4 vCPUs (AMD EPYC).", "r²SCAN single point, 8 runs (8 atoms, spin-polarised): from 11 s (64 k-points) to 28 s (784 k-points) on 4 vCPUs (AMD EPYC), summing to 2.5 min.", "r²SCAN single point, 9 runs (spin-polarised): from 9 s (16 atoms, 196 k-points, light settings) to 35 s (32 atoms, 128 k-points, light settings) on 16 vCPUs (AMD EPYC), summing to 3.0 min.", "r²SCAN relaxation, 3 runs (spin-polarised): from 15 s (8 atoms, 400 k-points, 7 steps) to 84 s (32 atoms, 96 k-points, 6 steps) on 16 vCPUs (AMD EPYC), summing to 2.0 min.", "r²SCAN single point with band energies (8 atoms, 784 k-points, bands at 172 k-points, spin-polarised): 16 s on 16 vCPUs (AMD EPYC).", "Together these used 94 vCPU-minutes."]}}